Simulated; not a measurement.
{"fragment": "HCl", "formula": "HCl", "face": "ScSi(010)", "about": "Part of a network of reactions for the thermal atomic layer deposition of ScSi on itself. The slab was cut from the crystal at rev-vdW-DF2's lattice (a = 3.975, b = 9.870, c = 3.658 Å), and is 7.6 Å thick, with its lowest 50% of atoms held and Sc and Si outermost. In rev-vdW-DF2 it had the lowest surface energy of 26 endings of 9 low-index faces that aren't polar, each in its smallest cell, at chemical potentials midway between those of the film's equilibria with its two neighbouring solids. In rev-vdW-DF2's tests of this slab with Cl, CO and an adatom, a finer k-mesh than the energies' moved an energy of adsorption by up to 0.01 eV (0.6%), a wider cell (where the site was the same) by 0.007 eV (0.3%), and more held layers by 0.02 eV (1.1%), where the percentages are of those energies' mean size. Its low work function can bring the program's warning of density in the vacuum, but 7.5 Å more vacuum moved the energies of HN(CH₃)₂, CH₃ and Br by at most 0.001 eV (0.1% of their binding).", "method": "Plane-wave PAW DFT. rev-vdW-DF2 made the structures and vibrations, from starts that learned potentials proposed, and r²SCAN+rVV10, optB88-vdW and RPBE are single points on those structures. optB88-vdW is close kin to rev-vdW-DF2, so their agreement shows little, and RPBE has no dispersion, so it binds large fragments too weakly. A star marks what is adsorbed. Each fragment is alone in its cell on a clean face, where a film that grows is crowded and rough. Energies are electronic, with no zero-point energy unless they say so. The slab is Sc32Si32, with its lowest 32 atoms held, in a cell of 1.16 nm² by 25 Å, with a dipole correction. Its k-mesh is 2×2 shifted for structures and 3×3 for energies, which are extrapolated from a Gaussian smearing of 0.2 eV. Each energy had a search for lower electronic states. rev-vdW-DF2's also tested for a magnet, and the other methods have spin only where it found one. Free molecules and solids were relaxed in rev-vdW-DF2 too, in cells and meshes of their own, and each method has one cutoff for them and the slab. Atoms count as bonded within 1.22 times the sum of their covalent radii plus 0.1 Å, and hollows of different stacking aren't told apart. Wavenumbers are with the slab held still, so by the reduced mass the stretch of a bond to one of its atoms is too low, by up to about half where that atom is much the lighter.", "search": "The learned potential PET-MAD relaxed 32 starts, which were made by docking it at random sites. It then tried 16 changes to the lowest. Another learned potential relaxed 48 more starts. DFT relaxed 1 of the proposed structures.", "known_errors": ["Against 9 binding energies of H, O and small molecules on Ru, Rh and Ir, derived from measurements, the mean absolute error was 0.33 eV (29% of the mean size) in rev-vdW-DF2, 0.49 (43%) in r²SCAN+rVV10, 0.33 (29%) in optB88-vdW and 0.29 (25%) in RPBE. In rev-vdW-DF2, all of them were too strong. RPBE's error is mostly that of NH₃ and two alkanes, which it binds too weakly or not at all. In rev-vdW-DF2, 7 differences between them of over 0.2 eV (0.61 on average) were 25% off, and 100% had the right sign. So rev-vdW-DF2 missed our pass mark (0.2 eV and 25%, with differences under 50% off and 85% right in sign). Trends between faces are barely tested. No measured case had a halogen, a precursor or a large ligand, or was on Mo or a compound.", "A random 75 early fragments were searched again, about three times as hard and from another seed. In rev-vdW-DF2 that found a state over 0.1 eV lower (3% of a mean formation energy) in 6 of them, by at most 0.8 eV. The larger ones among them had had about 50 to 65 starts on PET-MAD, where later ones have 112."], "first_starts_that_became_something_else_on_PET-MAD": {"Cl* + H*": 23}, "outcome": "No minimum was found in which it stays whole. In rev-vdW-DF2 the lowest of its starts relaxed to Cl* + H*.", "run_times": ["a search for a fragment's poses with the learned potential PET-MAD (66 atoms): 144 s on 16 vCPUs (AMD EPYC).", "relaxations with a learned potential, and not DFT (66 atoms): 5 s on one shared H100.", "rev-vdW-DF2 relaxation of a slab, 2 runs (64 to 66 atoms): 66 to 118 s each on 16 vCPUs (Intel Xeon).", "rev-vdW-DF2 single point on a slab, with a search for lower electronic states, 2 runs (64 atoms): 26 to 242 s each on 16 vCPUs (AMD EPYC, Intel Xeon).", "r²SCAN+rVV10 single point on a slab, with a search for lower electronic states (64 atoms): 99 s on 16 vCPUs (AMD EPYC).", "optB88-vdW single point on a slab, with a search for lower electronic states (64 atoms): 34 s on 16 vCPUs (AMD EPYC).", "RPBE single point on a slab, with a search for lower electronic states (64 atoms): 48 s on 16 vCPUs (Intel Xeon)."]}